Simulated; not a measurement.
{"formula": "Zr6MnGa2", "space_group": "P-62m", "property": "orbital make-up of the electronic states", "method": {"name": "r²SCAN, with Löwdin's projections of the states", "program": "our DFT code", "known_error": "In our tests on 61 crystals, our DFT code and VASP agreed within 0.05 eV on a centre and 1 point on a share nine times in ten, but another choice of orbitals often changes a share by 10 to 60% of itself, and typically moves a centre by 0.1 eV, or by 0.3 for an early metal's d and 0.7 for a metal's p."}, "notes": ["Our DFT code projects the states on free atoms' orbitals, made orthogonal by Löwdin's method, and our own script averages over energy, so counts and shares are approximate.", "A shell's centre is the mean energy of the middle 80% of its filled states, over all its element's atoms, and its marks are the means around their 10% and 90% points. Its count includes its share of the bonds, so a formally empty shell has one too.", "Energies are from the Fermi level, and states are counted down to −12 eV, or −17 for Zr 4d, Ga 4s and Ga 4p. A shell may have gaps between its marks, so its centre is a mean and needn't be a level. Weight in a distant band can pull a mark far out, and the centre too.", "Densities of states are of both spins, and are converged to about 5%, except beside narrow peaks and in dips. Those at the Fermi level are averaged over about 0.1 eV, so beside a steep edge they take in its tail.", "The rest of the states lies in shells that aren't named, such as most elements' outer s, or in no orbital, as between the atoms. Most metals' empty p shells aren't projected on, so their neighbours' counts and shares take in part of that weight.", "The remaining notes are on the crystal's structure and ground state.", "r²SCAN can give a metal moments that are too large, or that the real one lacks, and can choose the wrong order."], "structure": {"cell": {"a": 7.762, "c": 3.492}, "sites": [["Zr", "3f", 0.4011, 0, 0], ["Zr", "3g", 0.7473, 0, 0.5], ["Mn", "1a", 0, 0, 0], ["Ga", "2d", "1/3", "2/3", 0.5]], "relaxed_in": "r²SCAN", "starting_structure": "a calculated one from the Alexandria database"}, "values": {"filled_shells": {"Zr 4d": {"electrons_per_atom": 3.0, "centre_eV": -1.45, "lower_mark_eV": -3.6, "upper_mark_eV": -0.3}, "Mn 3d": {"electrons_per_atom": 5.8, "centre_eV": -2.19, "lower_mark_eV": -3.1, "upper_mark_eV": -0.7}, "Ga 4s": {"electrons_per_atom": 1.2, "centre_eV": -6.35, "lower_mark_eV": -7.4, "upper_mark_eV": -3.5}, "Ga 4p": {"electrons_per_atom": 2.5, "centre_eV": -1.93, "lower_mark_eV": -4.0, "upper_mark_eV": -0.5}}, "states_at_the_fermi_level_per_eV_per_atom": 1.04, "mean_states_per_eV_per_atom_in_ranges_from_the_fermi_level": {"−1.5 to 0 eV": 1.13, "−0.3 to 0 eV": 1.07, "0 to 0.3 eV": 1.02, "0 to 1.5 eV": 0.78}, "shares_at_the_fermi_level_percent": {"Zr 4d": 74, "Ga 4p": 8, "Mn 3d": 7, "Ga 4s": 1, "the rest": 11}, "states_at_the_fermi_level_per_eV_per_atom_of_its_element": {"Zr 4d": 1.15, "Mn 3d": 0.65, "Ga 4s": 0.023, "Ga 4p": 0.38}}, "ground_state": {"method": "r²SCAN", "program": "our DFT code", "energy_above_hull_meV_per_atom": 57, "magnetic_order": "antiferromagnetic"}, "notes_on_the_results": {"notes": ["Within 1.5 eV of the Fermi level the density of states, per eV and atom and averaged over about 0.1 eV, is highest (1.52) at −0.70 eV. It stays above half of that from −1.83 to +0.72 eV, which reaches beyond those 1.5 eV. Within 1.5 eV of the Fermi level it is lowest (0.61) at +1.35 eV."]}, "run_times": {"this_property": ["Our DFT code, r²SCAN single point with density of states (18 atoms, 150 k-points, 855-point k-mesh for the density of states, spin-polarised): 3.0 min on 16 vCPUs (AMD EPYC)."]}}